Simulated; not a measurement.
{"formula": "RbTlMgCl4", "space_group": "P2_1/m", "property": "refractive index and optical absorption", "method": {"name": "r²SCAN+rVV10 by independent particles, moved to HSE06's gap, without excitons, local fields, phonons or spin–orbit coupling", "program": "dft", "known_error": "In our tests on 54 crystals with direct gaps over 1.2 eV, it missed the refractive index measured below the gap by 3% on average, while Abbe numbers were about a quarter too high, and absorption near the edge was often only half the measured."}, "notes": ["If p, d or f levels of Tl form a band edge, spin–orbit coupling mixes them, which can brighten a weak or forbidden transition, though not one that parity forbids, and can shrink the spread between polarisations.", "The onsets share the error of HSE06's gap. In our tests on ten halides of Tl or Pb, HSE06 without spin–orbit coupling missed the measured gap by 0.3 eV on average, either way.", "In our tests on five halides of Tl or Pb, HSE06's gap with the coupling was 0.4 to 1.0 eV narrower than the measured one.", "Coordinates of k are in the reciprocal axes of the conventional cell.", "The remaining notes are on the crystal's structure and ground state.", "Without spin–orbit coupling, the gap in r²SCAN+rVV10 of a halide of Tl or Pb is typically about 10% too narrow.", "With spin–orbit coupling a gap in r²SCAN+rVV10 is usually too narrow, so it needn't be nearer the real one than the gap without."], "caution": "Some of these results are doubtful; see the notes after them.", "values": {"refractive_index_at_long_wavelengths": 1.75, "electronic_permittivity": 3.05, "refractive_index_at_589_nm": 1.78, "refractive_index_at_589_nm_by_polarisation": {"along b": 1.75, "perpendicular to the bc plane": 1.79, "along c": 1.8}, "birefringence_at_long_wavelengths": 0.043, "birefringence_at_589_nm": 0.047, "abbe_number": 31, "onset_of_direct_absorption_at_1_per_μm_eV": 4.88, "onset_above_band_gap_eV": 0.03, "onset_of_direct_absorption_at_10_per_μm_eV": 5.64, "direct_absorption_at_589_nm_per_μm": 0, "efficiency_of_an_ideal_solar_cell_0.5_μm_thick_by_direct_absorption_percent": 0.0}, "structure": {"cell": {"a": 6.645, "b": 7.068, "c": 9.456, "beta": 111.52}, "sites": [["Rb", "2e", 0.1725, 0.25, 0.4102], ["Tl", "2e", 0.3265, 0.25, 0.9797], ["Mg", "2e", 0.705, 0.25, 0.7849], ["Cl", "2e", 0.8846, 0.25, 0.0489], ["Cl", "2e", 0.941, 0.25, 0.6573], ["Cl", "4f", 0.524, 0.4914, 0.2823]], "relaxed_in": "r²SCAN+rVV10", "starting_structure": "a calculated one from the Alexandria database"}, "ground_state": {"method": "r²SCAN+rVV10", "program": "dft", "energy_above_hull_meV_per_atom": 55, "magnetic_order": "none"}, "notes_on_the_results": {"notes": ["Every transition is moved up by 0.58 eV, which makes the least direct gap 4.86 eV, as in HSE06. That is also its band gap, to within 0.02 eV.", "The transition across r²SCAN+rVV10's least direct gap, at a point near k = (0.5, 0.29, 0), is weak: its Kane energy 2|p|²/m is 0.80 eV, as a mean over polarisations. The first transition at that point whose mean Kane energy is 1 eV or more lies 0.74 eV higher.", "Some polarisation reaches 1 per μm at 4.86 eV, and at 5.64 eV all of them do, a spread of 0.78 eV. The first polarisation lies along a and the last nearly perpendicular to the ab plane, 83° apart.", "Up to 12 eV, the mean ε₂, smoothed by 0.1 eV, has peaks of 3.9 at 7.3 eV and 3.5 at 10.2 eV.", "Spin–orbit coupling, which is left out, narrows the least direct gap by 0.30 eV, and may move the onsets by as much."]}, "run_times": {"this_property": ["HSE06 single point with band energies (14 atoms, 18 k-points, bands at 10 k-points): 21 s on 16 vCPUs (Intel Xeon).", "r²SCAN+rVV10 single point with independent-particle optics (14 atoms, 54 k-points, 133 bands, k·p interpolation between the k-points): 91 s on 4 vCPUs (Intel Xeon).", "r²SCAN+rVV10 single point with independent-particle optics (14 atoms, 54 k-points, 1 k-point for the optics, 36 empty bands): 50 s on 4 vCPUs (Intel Xeon).", "Together these used 15 vCPU-minutes."]}}